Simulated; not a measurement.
{"formula": "BaSb2Se4", "space_group": "P2_1/c", "property": "point defect", "of": {"defect": "Eu on Sb's site", "site": ["Sb", "4e", 0.3956, 0.0347, 0.5936]}, "method": {"name": "r²SCAN+rVV10 supercell at one k-point, searched from several starting structures in PBEsol, corrected for its size, and set against HSE06's band edges", "program": "VASP 6.6.1, with our DFT code for the band edges and the permittivity, and pydefect 0.10.1 for the correction", "known_error": "Levels of a 4f shell weren't checked against measurement, but in r²SCAN Eu's lay 1.1 and 2.9 eV nearer the valence band, in two crystals, than an empirical model of spectra puts them; formation energies were 0.5 eV off for Schottky and Frenkel pairs, nearly all in halides, and a like calculation of neutral oxygen vacancies was 0.8 eV off."}, "notes": ["Charges from +2 to −2 were calculated, in a supercell of 112 atoms whose images lie 12.5 Å apart. There, at one mean-value k-point, away from Γ, VASP relaxed 19 defect structures with PBEsol, and then, with r²SCAN+rVV10, the best at each charge that the defect held. A relaxation stops, often at its first step in the second functional, once it is predicted to gain under 4 meV more in the first or 8 meV in the second, and that gain is counted. One that runs out of steps may have up to 50 meV left. The size correction (after Kumagai and Oba) uses a static permittivity of 17 to 50 by axis. Of three sites it is on the one that is lowest at a charge of 0, by 0.38 and 0.56 eV in PBEsol. Its other charges were started only there, and on another site its levels may differ. Of the four sites that Sb has, only three were calculated.", "Where Eu has a partly filled d or f shell, its levels are less sure, since r²SCAN misplaces such a shell. Spin–orbit coupling is left out, though it is strong in the f shell of Eu.", "The remaining notes are on the crystal's structure and ground state.", "The gap in r²SCAN+rVV10 is typically 20 to 30% too narrow, by our tests."], "caution": "Some of these results are doubtful; see the notes after them.", "structure": {"cell": {"a": 8.572, "b": 20.863, "c": 12.495, "beta": 132.21}, "sites": [["Ba", "4e", 0.1572, 0.1913, 0.1053], ["Ba", "4e", 0.3378, 0.7039, 0.8951], ["Sb", "4e", 0.0106, 0.5058, 0.3551], ["Sb", "4e", 0.1611, 0.6224, 0.1422], ["Sb", "4e", 0.3773, 0.1108, 0.882], ["Sb", "4e", 0.3956, 0.0347, 0.5936], ["Se", "4e", 0.0168, 0.0362, 0.6654], ["Se", "4e", 0.1906, 0.6454, 0.3595], ["Se", "4e", 0.2017, 0.2172, 0.8564], ["Se", "4e", 0.2321, 0.1553, 0.5717], ["Se", "4e", 0.2343, 0.5879, 0.6787], ["Se", "4e", 0.3174, 0.7301, 0.1461], ["Se", "4e", 0.3643, 0.0584, 0.0695], ["Se", "4e", 0.3978, 0.0758, 0.3967]], "relaxed_in": "r²SCAN+rVV10", "starting_structure": "a measured one from the Crystallography Open Database"}, "values": {"host_band_gap_eV": 1.64, "stable_charges": null, "transition_levels": [{"charges": "0/-1", "above_valence_band_eV": null, "below_conduction_band_eV": null}], "formation_energy_with_fermi_level_at_valence_band_top_eV": {"+1": 0.16, "0": 0.04, "-1": null}, "formation_energy_with_fermi_level_in_mid_gap_eV": null, "growth_for_these_energies": {"favours_the_defect": "most", "chemical_potentials_from_elements_at_0_K_eV": {"Eu": -4.25, "Sb": -0.22}, "in_equilibrium_with": ["solid BaSe from the Materials Project", "solid Eu₃Se₄ (structure by analogy)", "solid Ba₄Sb₄Se₁₁ from the Materials Project"]}, "unpaired_electrons": {"0": 6, "-1": 7}}, "ground_state": {"method": "r²SCAN+rVV10", "program": "our DFT code", "energy_above_hull_meV_per_atom": 0, "magnetic_order": "none"}, "notes_on_the_results": {"notes": ["Aligned by the mean electrostatic potential, HSE06's valence-band top lies 0.21 eV below r²SCAN+rVV10's, and its conduction-band bottom 0.16 eV above r²SCAN+rVV10's, whose gap is 1.27 eV with the supercell's settings. These values leave out spin–orbit coupling, which narrows the ground state's gap by 0.07 eV. Unless it is said below, a deep level stays put while those edges move, so its depth changes by that edge's shift.", "No positive state was found to be stable in the gap (though the crossing (+1/0) lies only 0.12 eV inside the valence band).", "At a charge of 0, with six unpaired electrons and 93% of the atoms' spin on one Eu, it has 7 Se at 2.95 to 3.29 Å, where Sb had 5 Se at 2.62 to 3.13 Å, and lies 0.7 Å off the site. At a charge of −1, with seven unpaired electrons and 98% of the atoms' spin on one Eu, it has 7 Se at 2.99 to 3.28 Å and 2 Sb at 3.55 to 3.63 Å, where Sb had 5 Se at 2.62 to 3.13 Å, and lies 0.7 Å off the site.", "The following capture's numbers are only for information, and aren't settled, since the energy of one of its two charges isn't. At a charge of 0 the defect can capture an electron from the conduction-band bottom, which frees 1.08 eV. Its luminescence isn't settled, since with the atoms held the charge of −1 came out below its relaxed state, so these numbers are only for information. The relaxation is −0.06 eV within the cell, and −0.01 eV with the correction for its size, which would put the emission's peak at 1.09 eV.", "These further numbers aren't settled. A state at a charge of −2 isn't counted, since a carrier is too loosely held for this method to be trusted on its energy. If it is counted, then by r²SCAN+rVV10's own states, at +1, 0, −1 and −2, (−1/−2) lies 0.00 eV below the conduction-band bottom. A carrier in a wide orbital is counted from its band edge there, and moves with it from r²SCAN to HSE06. The energy of so spread an electron depends on the cell. At its one k-point, the perfect crystal's lowest empty level lies 0.19 eV above the conduction-band bottom.", "At a charge of −1 the search missed a lower structure, that of the next charge, so its energy and levels aren't settled. That charge may be the lowest in mid-gap, so the energy there isn't settled.", "These numbers aren't settled, and are only for information. The charges that came out stable are 0 and −1. With the Fermi level at the valence-band top, the formation energy came out at 0.60 eV at a charge of −1. Counted from the valence-band top, the runs put the level (0/−1) at 0.56 eV. In mid-gap the formation energy came out at −0.22 eV.", "At a charge of +1, where it isn't stable, the last carriers may be the band's own, which only so small a cell holds near the defect. Each charge's spin was set by Hund's rule. An electron that might trap itself beside it wasn't sought. Only the nearest neighbours are listed, so longer bonds may be left out."]}, "run_times": {"this_property": ["Our DFT code, r²SCAN single point, 2 runs (56 atoms): 21 s (8 k-points) and 43 s (24 k-points) on 16 vCPUs (AMD EPYC).", "Our DFT code, r²SCAN single point with band energies, 6 runs (56 atoms, 8 k-points): from 32 s (bands at 11 k-points) to 1.9 min (bands at 53 k-points) on 16 vCPUs (AMD EPYC), summing to 7.0 min.", "Our DFT code, r²SCAN single point with band energies (56 atoms, 16 k-points, bands at 4 k-points): 3.2 min on 4 vCPUs (Intel Xeon).", "Our DFT code, HSE06 single point with band energies (56 atoms, 4 k-points, bands at 3 k-points): 95 min on 32 vCPUs (Intel Xeon).", "Our DFT code, r²SCAN DFPT Γ-point phonons, permittivity and Born charges with their ground state (56 atoms, 12 k-points, further k-points of its own for the field's response): 17 min on 16 vCPUs (AMD EPYC).", "Our DFT code, r²SCAN DFPT Γ-point phonons with their ground state (56 atoms, 36 k-points): 32 s on one H100 GPU.", "pydefect, finite-size charge corrections, 20 runs: 2 to 4 s each on 4 vCPUs, summing to 56 s.", "Its runs, timed or not, include those on the perfect crystal, and any on an element, but not those behind its hull of competing phases."]}}